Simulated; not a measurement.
{"series": "elimination from an adsorbed fragment, as the site changes (reaction: SiH₂Cl* + H* → SiH₂* + HCl(g); crystal: Ge; face: (001)-2×1; cover of the other sites: H)", "what_changes": "the site", "about": "These values are gathered from the members' own records, and the series may have further members that aren't given here. A pair of members is compared in the methods that have both. The methods disagree on it if two put it in opposite orders, each by more than any stated margin, and it's otherwise too close to tell if one is within that margin. Signs are counted likewise. A percentage is null where the mean size is within the margin. Agreement between methods doesn't show that they're right.", "quantities": [{"quantity": "the reaction energy, in eV", "methods_and_checks": [{"for": ["at neighbouring atoms of two dimers in one row (Ge–SiH₂Cl and Ge–H)"], "about": "Plane-wave PAW DFT on slabs in the DFT code, with no zero-point terms. A learned potential proposed the structures, r²SCAN+rVV10 converged them, and any other method is a single point on those. This sort of step hasn't been checked against measurements. Where 17 of our saddles' energies from the gas were set against experiments, mostly for small molecules on silicon and metals, r²SCAN+rVV10 was off by 0.38 eV on average (70% of their mean size), and too low in 16. On the same structures the error was 0.30 eV (55%) in rev-vdW-DF2, 0.28 eV (51%) in RPBE. RPBE has no dispersion term, so can put a state that dispersion binds, as it does a large adsorbed molecule, far too high. The methods' agreement is therefore also counted without it. A value “on a cluster” is a hybrid's on the slab, corrected to the named method on a cluster that is cut from it, and so isn't independent of that hybrid's."}, {"for": ["at the two atoms of one dimer (Ge–SiH₂Cl and Ge–H)"], "about": "Plane-wave PAW DFT on slabs in the DFT code, with no zero-point terms. A learned potential proposed the structures, r²SCAN+rVV10 converged them, and any other method is a single point on those. This sort of step hasn't been checked against measurements. Where 17 of our saddles' energies from the gas were set against experiments, mostly for small molecules on silicon and metals, r²SCAN+rVV10 was off by 0.38 eV on average (70% of their mean size), and too low in 16. On the same structures the error was 0.30 eV (55%) in rev-vdW-DF2, 0.28 eV (51%) in RPBE. RPBE has no dispersion term, so can put a state that dispersion binds, as it does a large adsorbed molecule, far too high. The methods' agreement is therefore also counted without it."}], "members": [{"member": "at neighbouring atoms of two dimers in one row (Ge–SiH₂Cl and Ge–H)", "note": "Its own record lists a doubt. Its largest rise ends at a product far above its lowest.", "r²SCAN+rVV10": 1.89, "HSE06-D3(BJ)": 1.89, "rev-vdW-DF2": 1.64, "RPBE": 1.44}, {"member": "at the two atoms of one dimer (Ge–SiH₂Cl and Ge–H)", "note": "Its own record lists a doubt.", "r²SCAN+rVV10": 2.0, "HSE06-D3(BJ)": 2.04, "rev-vdW-DF2": 1.85, "RPBE": 1.65, "ωB97M-V": 2.16}], "agreement": {"margin": 0.03, "all methods but RPBE": {"on_each_member's_sign": {"agree": 2, "disagree": 0}, "on_each_pair's_order": {"agree": 1, "disagree": 0}}, "all methods": {"on_each_member's_sign": {"agree": 2, "disagree": 0}, "on_each_pair's_order": {"agree": 1, "disagree": 0}}, "HSE06-D3(BJ) against r²SCAN+rVV10": {"on_each_member's_sign": {"agree": 2, "disagree": 0}, "on_each_pair's_order": {"agree": 1, "disagree": 0}, "mean_difference": 0.02, "mean_absolute_difference_as_percent_of_the_mean_size": 1.0, "mean_absolute_difference_in_changes_between_members_as_percent_of_their_mean_size": 36.4}, "rev-vdW-DF2 against r²SCAN+rVV10": {"on_each_member's_sign": {"agree": 2, "disagree": 0}, "on_each_pair's_order": {"agree": 1, "disagree": 0}, "mean_difference": -0.2, "mean_absolute_difference_as_percent_of_the_mean_size": 10.3, "mean_absolute_difference_in_changes_between_members_as_percent_of_their_mean_size": 90.9}, "RPBE against r²SCAN+rVV10": {"on_each_member's_sign": {"agree": 2, "disagree": 0}, "on_each_pair's_order": {"agree": 1, "disagree": 0}, "mean_difference": -0.4, "mean_absolute_difference_as_percent_of_the_mean_size": 20.6, "mean_absolute_difference_in_changes_between_members_as_percent_of_their_mean_size": 90.9}}}]}